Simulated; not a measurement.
{"formula": "Zr4AlC2S", "space_group": "P-6m2", "property": "phonon-limited electrical resistivity", "method": {"name": "Harmonic phonons and their coupling to the electrons by linear response in r²SCAN, without spin–orbit coupling, and then the Boltzmann equation, whose result our own script scales to the converged plasma energy", "program": "dft", "known_error": "In our tests it gave 0.35 to 1.6 times the measured resistivities of 37 compounds, and typically 0.85 times."}, "notes": ["The mesh of phonons stands for a supercell 13 Å wide. The electrons' smearing of 0.4 eV, with which the phonons were calculated, can hide a weak charge-density wave. For the sums over the Fermi surface, the phonons and their coupling were interpolated onto a much denser mesh.", "The resistivity that is given without an axis is the inverse of the conductivity's mean over directions, the mean free path is a mean too, and the plasma energy a root mean square.", "The wire is a square one along the best of three directions at right angles, whose walls scatter every electron diffusely. Wires in other directions may differ: in our two tests on cubic metals, they gave up to 7% more in NiAl, and about twice as much in ReO₃.", "In our tests on 20 superconductors, λ in r²SCAN was typically 1.5 times the value inferred from experiment."], "values": {"resistivity_300K_microohm_cm": 27, "resistivity_by_axis_300K_microohm_cm": {"a": 21, "c": 56}, "resistivity_rise_300K_percent_per_K": 0.39, "resistivity_77K_microohm_cm": 3.5, "resistivity_of_8nm_wire_along_best_of_three_axes_300K_microohm_cm": 39, "current_weighted_mean_free_path_300K_nm": 12, "drude_lifetime_300K_fs": 21, "electronic_thermal_conductivity_by_wiedemann_franz_300K_W_per_m_K": 27, "plasma_energy_eV": 3.0, "plasma_energy_by_axis_eV": {"a": 3.4, "c": 1.8}, "root_mean_square_fermi_speed_1e6_m_per_s": 0.5, "states_of_both_spins_at_fermi_level_per_eV_per_atom": 0.22, "electron_phonon_coupling_lambda": 0.21, "transport_electron_phonon_coupling": 0.23, "phonon_energy_below_which_half_of_the_transport_coupling_lies_meV": 22, "phonon_energy_below_which_half_of_the_resistivity_at_77K_lies_meV": 12}, "structure": {"cell": {"a": 3.376, "c": 13.346}, "sites": [["Zr", "2g", 0, 0, 0.3623], ["Zr", "2h", "1/3", "2/3", 0.1757], ["Al", "1a", 0, 0, 0], ["C", "2i", "2/3", "1/3", 0.2694], ["S", "1d", "1/3", "2/3", 0.5]], "relaxed_in": "r²SCAN", "starting_structure": "a calculated one from the Open Quantum Materials Database"}, "ground_state": {"method": "r²SCAN", "program": "dft", "energy_above_hull_meV_per_atom": 22, "magnetic_order": "none"}, "notes_on_the_results": {"notes": ["In μΩ cm, the resistivity is 1207 times the transport coupling, λ_tr, over the square of the plasma energy in eV, times 0.90 for how fully 300 K excites the phonons, and times 0.91 for the rest: the current favours the states that scatter least, and the bands change within kT of the Fermi level. The rise with temperature and the value at 77 K are by Ziman's formula, which at 77 K lay 10 to 80% above the full Boltzmann equation in our tests.", "The mean free path isn't scaled to the converged plasma energy, and its convergence with the mesh for the Fermi surface wasn't checked. With an eighth of the points on the mesh for the Fermi surface, the resistivity comes out 2% higher, and the wire's differs by 2%. The full mesh's density of states is within 3% of the converged one. The phonons' own mesh wasn't refined. At q = (0, 0, 0.5) and q = (0.5, 0, 0.5) in the reciprocal axes of the cell that is given, where a distortion would double the primitive cell, the phonons are merely interpolated, so an instability there could be missed."]}, "run_times": {"this_property": ["r²SCAN single point, 2 runs (8 atoms): 9 s (98 k-points) and 15 s (900 k-points) on 4 vCPUs (Intel Xeon).", "r²SCAN relaxation (8 atoms, 363 k-points, 3 steps): 7 s on 4 vCPUs (AMD EPYC).", "r²SCAN DFPT electron–phonon coupling with its ground state, Boltzmann resistivity and Eliashberg equations (8 atoms, 128 k-points, 16-point q-mesh, 3,456-point fine k- and q-mesh): 12 min on 16 vCPUs (Intel Xeon).", "Together these used 3.4 vCPU-hours."]}}